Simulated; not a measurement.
{"formula": "ZrW5Mo6", "space_group": "Immm", "property": "optical response and colour of a metal", "method": {"name": "r²SCAN", "program": "dft", "known_error": "In our tests on 21 metals, its reflectance near 633 nm missed the measured one by 4 percentage points in the median, but by 19 to 28 in copper, TiN and AuAl₂, and in an earlier test by 38 in VN."}, "notes": ["The spectrum is that of independent particles, without local fields or spin–orbit coupling. The free electrons' damping isn't calculated, but taken as 0.1 eV. The transitions between bands are smeared by 0.1 eV, and their lifetimes, which would smooth peaks and dips, are left out.", "A reflectance is a flat surface's at normal incidence, and the colour is that of its mirror reflection in daylight. They and ε are means over polarisations. The film is free-standing and has that mean ε, and the sunlight is AM1.5G. The sphere is far smaller than the wavelength, and a value for a range is a mean over photon energy.", "The lowest plasmon is taken as the first energy at which ε₁ rises through zero with an ε₂ under 2, or under 5 if that zero is sharp. The strongest peak of energy loss can lie far higher. Over 8 eV ε₁ often grazes zero, so the plasmon can be many eV wide, and another zero could have counted. Its energy hasn't been tested against measurement."], "structure": {"cell": {"a": 4.5, "b": 6.368, "c": 13.5}, "sites": [["Zr", "2a", 0, 0, 0], ["W", "2d", 0.5, 0, 0.5], ["W", "4i", 0, 0, 0.3338], ["W", "4j", 0.5, 0, 0.1688], ["Mo", "4h", 0, 0.2443, 0.5], ["Mo", "8l", 0, 0.2528, 0.1693]], "relaxed_in": "r²SCAN", "starting_structure": "a calculated one from the Alexandria database"}, "values": {"unscreened_plasma_energy_of_free_electrons_eV": 6.14, "least_unscreened_plasma_energy_over_polarisations_eV": 5.84, "polarisation_of_plasmon_and_onset": "none, as they are those of the mean ε", "lowest_plasmon_eV": 15.25, "interband_onset_eV": null, "reflectance_percent": {"450 nm": 56, "550 nm": 55, "633 nm": 58, "650 nm": 59}, "permittivity_at_633_nm": {"ε1": -1.9, "ε2": 24}, "interband_ε2": {"0.5 eV": 73, "0.75 eV": 32, "1 eV": 31, "1.25 eV": 34, "1.5 eV": 33, "2 eV": 23, "3 eV": 23, "5 eV": 21}, "plasmonic_quality_−ε1/ε2_at_633_nm": 0.08, "colour_CIELAB": {"L*": 79, "a*": 2, "b*": 0, "C*": 2}, "sunlight_absorbed_by_an_opaque_piece_percent": 35, "daylight_through_a_10_nm_film_percent": 18, "width_of_hyperbolic_range_eV": 0.0, "absorption_of_a_small_sphere_in_water_um2_per_um3": {"400 to 700 nm": 10, "700 to 1350 nm": 4.1}, "mean_interband_ε2_from_800_to_2500_nm": 36}, "ground_state": {"method": "r²SCAN", "program": "dft", "energy_above_hull_meV_per_atom": 19, "magnetic_order": "none"}, "notes_on_the_results": {"notes": ["The free electrons' plasma energy is 6.14 eV (6.2 along a, 6.3 along b and 5.8 along c). The mean ε₁ first rises through zero at 2.05 eV, but with an ε₂ of 23 that is too damped to count as a plasmon. The lowest zero that is sharp, or has little loss, is the plasmon at 15.25 eV.", "The mean ε₂ of the transitions between bands is already over 1 at 0.3 eV, the lowest energy that is looked at, so no onset is given. A clear window, in which it stays under 1 just above the plasmon, is looked for only where the plasmon lies under 5 eV.", "The absorption of a small sphere of it in water has no strong, clear peak between 0.5 and 5 eV, but rises to 25 μm² per μm³ by 5 eV. The sphere's plasmon needs ε₁ near −3.5 and a small ε₂.", "From 4.24 eV to 4.38 eV, ε₁ is negative for one polarisation and positive for another, and that is the widest of several such stretches. But to count as hyperbolic it has to be larger in size than ε₂ in both, and no such range is 0.05 eV wide. Within that stretch it comes nearest at 4.34 eV, where ε is 0.16 + 22i along a, 0.38 + 22i along b and −0.36 + 21i along c."]}, "run_times": {"this_property": ["r²SCAN single point with independent-particle optics (12 atoms, 320 k-points, 160-point k-mesh for the optics, 203 bands, k·p interpolation between the k-points): 4.9 min on 4 vCPUs (AMD EPYC)."]}}